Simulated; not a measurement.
{"material": "amorphous SiO₂/largely crystalline HfO₂ with an oxide layer of 50% Bi and 50% Sn, at 3.6×10¹⁴ cations/cm²", "family": "thinner and thicker dipole layers between amorphous silica and largely crystalline hafnia", "design": {"dopant": "Bi", "codopant": "Sn", "share": 50, "cations": 4}, "added_cations_1e14_per_cm2": {"Bi": 1.81, "Sn": 1.81}, "method": "Learned potentials made this structure. NEP89 quenched the two films, and PET-MAD relaxed them, and then, with every mass set to 25 u, melted the middle of the stack at 5000 K, held it at 3200 K for 4.5 ps, cooled it to 1400 K in 9 ps and then to 100 K, and relaxed it. r²SCAN at 500 eV (PAW, Γ point, dipole correction) then relaxed it for up to 12 steps, towards 0.12 eV/Å. Atoms tagged 0 stayed where the potentials put them, and those tagged 2 moved as one body. The undoped stacks' and crystalline oxides' values were calculated beforehand in the DFT code, with the same PAW files. A threshold shift is the vacuum step of a blank, which is the same stack with a layer of HfO₂, less this stack's. The blank's layer has as many cations as this one. What HSE06 adds to the blank is taken from a blank with eight. No cell was tested for whether bonds still join the silica to the hafnia.", "check_against_measurements": "At this dose the method failed its check. With La, Al and Y, mean shifts from the blank were 0.165 V off, where predicting no shift gives 0.166, though the three came out in the measured order. From the stack with no layer, which wasn't the check's zero, they were 0.05 V off. The measured values were interpolated or scaled from other doses, and the other elements and quantities are unchecked at this one. No measured shift was compared for Bi. No measured shift was compared for Sn.", "limits": "There is no silicon channel, gate metal or fixed charge, and the layer was put at the interface by hand. The potentials have no explicit long-range electrostatics. PET-MAD's energies favour large dipoles more than r²SCAN's do, so it probably exaggerates differences between layers. The slab's free faces can set its gap. The melt's height is fixed by an assumed volume for each oxide, which the added thickness mostly repeats.", "note": "This is one small glass. Its step scatters from glass to glass by 0.6 to 1.2 V, depending on the layer, so only the mean of many is a prediction. A state's shares are as the DFT code divides it among the atoms, and another division would give other shares.", "zero_of_the_shifts": "The blank only adds HfO₂ to HfO₂, which should shift nothing, yet its vacuum step lies 0.21 ± 0.05 V from that of the stack with no layer, for an unknown cause. So the zero of these shifts is unsure by about that much, and those from the blank were mostly more negative than the measured ones. This layer's mean shift is negative from the blank and positive from the stack with no layer, so the calculation doesn't show which way it moves a threshold.", "threshold_shift_of_all_cells_V": {"mean": -0.192, "standard_error": 0.061, "cells": 123, "mean_from_the_stack_with_no_layer": 0.01}, "r2SCAN": {"vacuum_step_hafnia_less_silica_eV": -1.164, "slab_gap_eV": 3.944, "highest_filled_state_shares": {"O": 0.95, "Si": 0.0, "Hf": 0.05, "Sn": 0.0, "Bi": 0.0}, "lowest_empty_state_shares": {"O": 0.5, "Si": 0.02, "Hf": 0.08, "Sn": 0.3, "Bi": 0.09}, "threshold_shift_V": -0.258, "largest_force_left_eV_per_angstrom": 0.833, "dopants": {"Bi": {"effective_coordination_number": 3.38, "oxygen_bond_angstrom": 2.164, "share_of_its_oxygens_on_Si": 0.75, "share_of_its_oxygens_on_Hf": 0.62}, "Sn": {"effective_coordination_number": 3.41, "oxygen_bond_angstrom": 2.011, "share_of_its_oxygens_on_Si": 0.71, "share_of_its_oxygens_on_Hf": 0.43}}, "Si_O_Si_bridges": 40, "oxygens_on_one_Si": 16, "O_O_bonds": 1}, "HSE06_on_that_structure": {"vacuum_step_hafnia_less_silica_eV": -1.27, "slab_gap_eV": 4.885}, "structure_from_the_learned_potentials": {"cell_angstrom": [10.5, 10.5, 28.0], "elements": "O Si Si Si O O O Si O O O O O O O Si O O Si Si O O Si O O Si O O Si O Si O Si O Si O O O Si O O O O O Si Si O O O Si O O O O Si O O Si O O O O O Si O Si O Si Si Si O O O O Hf O O O Hf Hf O Hf O Hf Hf O O Hf O O O O Hf O O O O Hf Hf O O O Hf O O Hf O O O O Hf O Hf Hf O O Hf Hf Hf O O O O O O O O O Hf O O Hf Hf Hf Hf O O O O Hf O O O O O O O O O Sn O O Bi Sn Bi", "tags": "00010101100101010011101101110001011110000001000010010101011110101100010112121211111222221212111212222222112122211212121121221211112122121122211111111111111", "positions_angstrom": [[7.743, 0.365, 5.537], [9.655, 6.299, 8.156], [7.18, 1.645, 6.412], [8.079, 1.142, 10.778], [1.966, 5.513, 5.739], [2.748, 3.94, 9.68], [10.245, 7.582, 7.371], [1.9, 9.004, 10.222], [1.023, 10.274, 10.773], [6.762, 8.245, 5.343], [7.498, 1.3, 7.99], [9.514, 1.442, 10.065], [8.402, 5.485, 7.505], [5.18, 0.838, 17.099], [0.429, 5.288, 8.077], [9.259, 5.161, 12.967], [3.124, 0.401, 6.764], [3.268, 7.054, 7.501], [10.22, 1.166, 15.501], [2.696, 3.22, 11.136], [2.183, 3.956, 14.874], [9.973, 4.476, 5.786], [3.253, 4.563, 13.846], [6.545, 0.135, 15.172], [5.882, 6.712, 7.33], [10.035, 7.119, 10.926], [7.431, 10.272, 10.084], [4.569, 9.008, 14.136], [1.796, 0.036, 7.633], [5.55, 1.588, 6.213], [4.544, 6.226, 8.088], [0.95, 7.697, 10.411], [3.195, 3.532, 8.18], [9.175, 6.729, 9.612], [8.44, 7.87, 13.218], [8.636, 3.708, 12.582], [9.174, 8.192, 11.786], [1.057, 1.199, 8.528], [6.973, 10.341, 8.539], [4.412, 6.795, 5.203], [4.245, 4.676, 7.706], [9.366, 8.758, 5.351], [4.045, 2.17, 8.289], [4.591, 3.65, 13.988], [7.913, 9.271, 5.932], [8.308, 4.665, 6.108], [7.144, 5.593, 5.304], [2.264, 9.379, 8.679], [2.672, 4.37, 12.296], [2.872, 6.86, 5.924], [5.365, 10.351, 8.181], [4.69, 6.469, 9.659], [7.734, 9.245, 7.58], [3.227, 8.78, 11.091], [6.051, 6.814, 5.718], [4.04, 2.344, 11.408], [7.751, 3.126, 6.082], [6.109, 9.17, 14.654], [10.051, 5.123, 14.339], [0.529, 2.256, 16.503], [9.481, 8.149, 14.396], [1.903, 3.441, 7.168], [8.499, 0.992, 12.353], [0.908, 4.65, 6.645], [1.343, 2.303, 11.06], [8.303, 2.271, 13.34], [0.64, 10.018, 6.662], [0.274, 8.526, 6.171], [4.538, 0.976, 7.331], [0.602, 1.206, 10.109], [1.712, 7.989, 5.533], [6.963, 2.283, 10.658], [8.241, 5.779, 18.662], [2.132, 5.8, 20.975], [7.36, 0.755, 17.217], [10.105, 2.305, 20.769], [6.688, 2.377, 13.603], [2.132, 9.301, 20.978], [4.475, 2.042, 18.699], [4.514, 4.932, 18.057], [3.351, 3.699, 19.017], [10.23, 5.99, 18.504], [1.031, 7.581, 19.126], [3.598, 9.299, 22.376], [6.262, 0.556, 21.274], [7.378, 2.308, 20.976], [4.85, 5.806, 20.792], [6.262, 7.554, 21.274], [0.852, 9.443, 16.979], [4.893, 0.553, 22.748], [5.938, 7.575, 19.063], [7.708, 4.056, 22.792], [1.919, 9.405, 18.543], [6.112, 3.785, 19.071], [9.163, 0.382, 16.413], [7.375, 9.306, 20.979], [9.35, 2.221, 14.555], [3.598, 2.299, 22.376], [8.855, 2.305, 22.357], [10.147, 7.555, 22.723], [7.707, 0.557, 22.791], [10.103, 5.804, 20.769], [3.597, 5.8, 22.374], [4.85, 9.305, 20.793], [9.245, 7.517, 17.238], [5.204, 2.068, 15.317], [2.45, 7.549, 22.792], [8.459, 2.155, 18.415], [2.45, 4.05, 22.792], [4.893, 7.551, 22.749], [1.018, 0.55, 21.257], [0.62, 4.128, 19.122], [0.246, 7.958, 15.884], [1.018, 4.05, 21.254], [3.6, 8.747, 17.483], [2.45, 0.549, 22.797], [7.573, 4.009, 17.666], [8.855, 5.804, 22.356], [10.408, 2.332, 18.575], [0.833, 6.117, 16.651], [10.148, 4.051, 22.725], [7.088, 8.713, 13.418], [10.145, 0.554, 22.724], [4.893, 4.053, 22.75], [9.569, 4.29, 17.166], [4.851, 2.306, 20.793], [4.525, 3.269, 16.877], [6.187, 0.722, 19.221], [5.143, 9.487, 18.58], [6.352, 5.476, 16.949], [2.133, 2.298, 20.978], [7.24, 7.266, 17.516], [1.017, 7.551, 21.254], [8.854, 9.304, 22.356], [3.837, 7.49, 15.534], [7.377, 5.805, 20.977], [3.624, 1.084, 14.722], [0.656, 0.302, 14.561], [7.708, 7.554, 22.791], [6.262, 4.055, 21.275], [10.103, 9.304, 20.769], [8.054, 6.266, 13.122], [0.855, 0.642, 19.119], [2.094, 8.3, 14.927], [3.665, 6.116, 14.042], [10.222, 5.748, 11.783], [3.47, 0.316, 19.019], [7.044, 2.612, 16.301], [6.019, 7.918, 15.768], [4.742, 7.466, 11.429], [3.563, 6.147, 16.916], [7.023, 9.327, 17.672], [5.756, 3.487, 11.931], [0.529, 4.282, 15.801], [2.521, 10.194, 13.707]]}, "structure_after_r2SCAN": {"cell_angstrom": [10.5, 10.5, 28.0], "elements": "O Si Si Si O O O Si O O O O O O O Si O O Si Si O O Si O O Si O O Si O Si O Si O Si O O O Si O O O O O Si Si O O O Si O O O O Si O O Si O O O O O Si O Si O Si Si Si O O O O Hf O O O Hf Hf O Hf O Hf Hf O O Hf O O O O Hf O O O O Hf Hf O O O Hf O O Hf O O O O Hf O Hf Hf O O Hf Hf Hf O O O O O O O O O Hf O O Hf Hf Hf Hf O O O O Hf O O O O O O O O O Sn O O Bi Sn Bi", "tags": "00010101100101010011101101110001011110000001000010010101011110101100010112121211111222221212111212222222112122211212121121221211112122121122211111111111111", "positions_angstrom": [[7.743, 0.365, 5.537], [9.655, 6.299, 8.156], [7.18, 1.645, 6.412], [8.072, 1.161, 10.779], [1.966, 5.513, 5.739], [2.749, 3.931, 9.688], [10.245, 7.582, 7.371], [1.864, 8.994, 10.209], [0.992, 10.265, 10.764], [6.762, 8.245, 5.343], [7.498, 1.3, 7.99], [9.5, 1.456, 10.068], [8.402, 5.485, 7.505], [4.94, 0.767, 17.068], [0.429, 5.288, 8.077], [9.177, 5.206, 13.014], [3.124, 0.401, 6.764], [3.268, 7.054, 7.501], [10.053, 1.073, 15.542], [2.682, 3.176, 11.118], [1.908, 3.719, 14.777], [9.973, 4.476, 5.786], [3.086, 4.368, 13.899], [6.321, 0.014, 15.155], [5.882, 6.712, 7.33], [9.977, 7.122, 10.932], [7.415, 10.3, 10.095], [4.377, 8.846, 14.168], [1.796, 0.036, 7.633], [5.55, 1.588, 6.213], [4.544, 6.226, 8.088], [0.889, 7.704, 10.422], [3.195, 3.532, 8.18], [9.151, 6.689, 9.619], [8.3, 7.874, 13.159], [8.586, 3.727, 12.683], [9.076, 8.197, 11.76], [1.057, 1.199, 8.528], [6.973, 10.341, 8.539], [4.412, 6.795, 5.203], [4.245, 4.676, 7.706], [9.366, 8.758, 5.351], [4.045, 2.17, 8.289], [4.426, 3.46, 14.089], [7.913, 9.271, 5.932], [8.308, 4.665, 6.108], [7.144, 5.593, 5.304], [2.264, 9.379, 8.679], [2.658, 4.303, 12.303], [2.872, 6.86, 5.924], [5.365, 10.351, 8.181], [4.692, 6.453, 9.663], [7.734, 9.245, 7.58], [3.17, 8.732, 11.106], [6.051, 6.814, 5.718], [4.024, 2.292, 11.388], [7.751, 3.126, 6.082], [5.93, 9.029, 14.608], [9.929, 5.259, 14.437], [0.382, 2.121, 16.566], [9.3, 8.165, 14.372], [1.903, 3.441, 7.168], [8.49, 1.01, 12.363], [0.908, 4.65, 6.645], [1.326, 2.282, 11.056], [8.237, 2.263, 13.359], [0.64, 10.018, 6.662], [0.274, 8.526, 6.171], [4.538, 0.976, 7.331], [0.584, 1.199, 10.094], [1.712, 7.989, 5.533], [6.971, 2.326, 10.684], [8.036, 5.681, 18.653], [1.882, 5.649, 20.961], [7.122, 0.644, 17.251], [9.855, 2.154, 20.754], [6.61, 2.289, 13.614], [1.883, 9.15, 20.964], [4.289, 1.836, 18.716], [4.575, 5.344, 18.419], [3.176, 3.621, 18.398], [10.041, 5.819, 18.504], [0.786, 7.428, 19.105], [3.349, 9.148, 22.361], [6.013, 0.405, 21.259], [7.128, 2.157, 20.962], [4.601, 5.655, 20.777], [6.013, 7.403, 21.26], [0.58, 9.167, 16.901], [4.644, 0.402, 22.734], [5.567, 7.298, 18.953], [7.459, 3.905, 22.778], [1.602, 9.25, 18.479], [5.857, 3.737, 19.115], [8.935, 0.35, 16.445], [7.126, 9.155, 20.964], [9.222, 2.217, 14.645], [3.349, 2.148, 22.361], [8.606, 2.154, 22.342], [9.898, 7.404, 22.709], [7.457, 0.406, 22.777], [9.854, 5.653, 20.754], [3.348, 5.649, 22.359], [4.6, 9.154, 20.778], [9.068, 7.292, 17.119], [5.057, 1.807, 15.165], [2.201, 7.398, 22.778], [8.178, 2.053, 18.424], [2.201, 3.899, 22.777], [4.644, 7.4, 22.734], [0.769, 0.399, 21.242], [0.426, 3.952, 19.106], [0.07, 7.651, 15.773], [0.769, 3.898, 21.239], [3.354, 8.671, 17.441], [2.2, 0.398, 22.782], [7.346, 3.902, 17.704], [8.606, 5.652, 22.342], [10.145, 2.178, 18.587], [0.724, 5.873, 16.712], [9.899, 3.9, 22.71], [6.912, 8.677, 13.352], [9.896, 0.403, 22.71], [4.644, 3.902, 22.736], [9.312, 4.123, 17.133], [4.602, 2.155, 20.778], [4.072, 3.302, 17.218], [5.94, 0.58, 19.19], [4.853, 9.328, 18.578], [6.116, 5.417, 17.034], [1.883, 2.147, 20.964], [7.115, 7.193, 17.431], [0.768, 7.4, 21.24], [8.604, 9.153, 22.342], [3.652, 7.344, 15.556], [7.128, 5.654, 20.962], [3.451, 0.875, 14.663], [0.474, 0.24, 14.573], [7.459, 7.403, 22.776], [6.013, 3.904, 21.26], [9.854, 9.153, 20.754], [7.93, 6.265, 13.095], [0.592, 0.48, 19.076], [1.905, 8.095, 14.887], [3.483, 5.896, 14.233], [10.167, 5.786, 11.857], [3.229, 0.188, 19.0], [6.621, 2.537, 16.4], [5.929, 7.787, 15.728], [4.582, 7.313, 11.469], [3.476, 6.122, 17.098], [6.782, 9.193, 17.744], [5.701, 3.444, 11.928], [0.317, 4.117, 15.79], [2.261, 10.013, 13.679]]}, "run_times": ["melt and quench of 2 cells with the learned potential PET-MAD, 64 runs (155 atoms): 1,879 to 5,284 s each on 4 vCPUs (AMD EPYC, Intel Xeon).", "r²SCAN relaxation, 128 runs (155 atoms): 81 to 1,087 s each on 16 vCPUs (AMD EPYC, Intel Xeon).", "HSE06 single point, 4 runs (155 atoms): 502 to 830 s each on 16 vCPUs (AMD EPYC, Intel Xeon)."]}